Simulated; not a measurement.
{"formula": "CaPtTeO6", "space_group": "P312", "property": "relaxed structure and formation energy", "method": {"name": "r²SCAN", "program": "our DFT code", "known_error": "On oxides and halides in our tests, it missed measured formation enthalpies by 0.07 eV per atom and volumes by 1% on average. Its competing phases and elements may have used one too. Put on one zero, their energies agreed within 0.13 meV per atom in nine of ten, but about one magnetic run in fifty ended in another state."}, "notes": ["A learned potential took the relaxation's first steps, and DFT finished it. No distortion of lower symmetry was looked for, except any that an order of spins or orbitals brings, so the crystal may be unstable against one.", "The values with spin–orbit coupling rest on a further run, with no atom moved. All the others leave it out.", "The hull is built from a list of measured and predicted phases of these elements, in the same method. Most of those were relaxed by a learned potential and then loosely by DFT, which in a few left the potential's cell as it was.", "In our tests the cohesive energies of 22 transition metals missed by 0.4 eV per atom on average, and a compound carries its elements' errors in proportion.", "The formation energy is relative to fcc Ca, fcc Pt, trigonal Te and O₂ molecules.", "In our tests on compounds of Rh, Ir, Pd, Pt or Au with oxygen or a halogen, the gap in r²SCAN was typically 30 to 50% narrower than HSE06's, which may itself be too wide."], "structure": {"cell": {"a": 5.204, "c": 5.017}, "sites": [["Ca", "1a", 0, 0, 0], ["Pt", "1d", "1/3", "2/3", 0.5], ["Te", "1f", "2/3", "1/3", 0.5], ["O", "6l", 0.3677, 0.0099, 0.7133]], "relaxed_in": "r²SCAN", "before_relaxation": {"source": "a calculated one, made by putting other elements into a structure from the Materials Project or the Crystallography Open Database and relaxing it with the learned potential PET-OMat", "space_group": "P312", "cell": {"a": 5.264, "c": 5.076}, "sites": [["Ca", "1a", 0, 0, 0], ["Pt", "1d", "1/3", "2/3", 0.5], ["Te", "1f", "2/3", "1/3", 0.5], ["O", "6l", 0.3671, 0.0076, 0.7138]]}}, "values": {"formation_energy_eV_per_atom": -1.57, "energy_above_hull_meV_per_atom": 0, "cohesive_energy_eV_per_atom": 4.58, "band_gap_eV": 2.73, "gap_is_direct": false, "least_direct_gap_eV": 2.9, "density_g_per_cm3": 6.47, "volume_Å3_per_atom": 13.07, "magnetic_order": "none", "formation_energy_with_spin_orbit_eV_per_atom": -1.573, "band_gap_with_spin_orbit_eV": 2.67, "least_direct_gap_with_spin_orbit_eV": 2.76, "dimensions_of_bonding": 3, "is_polar": false, "nearest_neighbours_Å": {"Te–O": 1.94, "Pt–O": 2.01, "Ca–O": 2.37}, "neighbours": {"Ca": "6 O at 2.37 Å [CaO₆ octahedron, angles 87 to 94°]", "Pt": "6 O at 2.01 Å [PtO₆ octahedron, angles 79 to 94°]", "Te": "6 O at 1.94 Å [TeO₆ octahedron, angles 83 to 93°]", "O": "1 Te at 1.94 Å, 1 Pt at 2.01 Å (Te–O–Pt 99°) and 1 Ca at 2.37 Å"}, "shortest_distances_of_other_pairs_Å": {"Ca–Pt": 3.91}, "lowest_mixture_of_other_formulas": [{"formula": "CaTeO4", "space_group": "Pbcn", "share_of_atoms": 0.667, "formation_energy_eV_per_atom": -1.963, "structure_is_from": "the Materials Project"}, {"formula": "PtO2", "space_group": "Pnnm", "share_of_atoms": 0.333, "formation_energy_eV_per_atom": -0.625, "structure_is_from": "the Materials Project"}], "energy_above_that_mixture_meV_per_atom": -53}, "repeats": [{"of": "relaxation and ground state", "report": ["VASP relaxed CaPtTeO₆ again in r²SCAN, from our DFT code's structure but with its own starting spins, with VASP's own PAW files and energies of the elements. Our DFT code's values are in brackets.", "It has space group P312, with a = 5.198 Å (5.204 Å), c = 5.015 Å (5.017 Å), and no atom shifted by more than 0.004 Å within the cell.", "Formation energy: −1.590 eV per atom (−1.570).", "Volume: 13.04 Å³ per atom (13.07).", "Gap: 2.73 eV (2.73)."], "run_times": {"this_calculation": ["The learned potential PET-OMat, finite-difference Hessian to precondition DFT's relaxation (9 atoms): 14 s on 4 vCPUs (AMD EPYC)."]}}], "notes_on_the_results": {"notes": ["Another structure of this formula, one from Alexandria in space group P-31c, is level with the crystal, and has nearly the same volume.", "No moments survive from a start with parallel spins.", "The band gap is indirect, from M to a point near k = (0.66, −0.32, 0.28). The least direct gap lies at a point near k = (0.38, 0.25, 0.46). Here k is in the reciprocal axes of the conventional cell."]}, "run_times": {"relaxation_and_ground_state": ["Our DFT code, r²SCAN single point, 3 runs (9 atoms): from 8 s (4×4×4 k-mesh) to 16 s (392 k-points) on 4 vCPUs (AMD EPYC), summing to 34 s.", "Our DFT code, r²SCAN relaxation (9 atoms, 96 k-points, 5 steps): 10 s on 4 vCPUs (AMD EPYC).", "Our DFT code, r²SCAN single point with band energies, 3 runs (9 atoms, 96 k-points): from 8 s (bands at 12 k-points) to 19 s (bands at 67 k-points) on 4 vCPUs (AMD EPYC), summing to 39 s.", "Our DFT code, r²SCAN+SOC single point with band energies (9 atoms, 4×4×4 k-mesh, bands at 11 k-points): 15 s on 4 vCPUs (AMD EPYC).", "Together these used 6.5 vCPU-minutes."]}}